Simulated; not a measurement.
{"formula": "Rh2SnSb", "space_group": "Pmc2_1", "property": "relaxed structure and formation energy", "method": {"name": "r²SCAN", "program": "dft", "known_error": "On compounds other than oxides and halides in our tests, it missed measured formation enthalpies by 0.06 eV per atom and volumes by 1.6% on average. Its competing phases and elements may have used one too. Put on one zero, their energies agreed within 0.13 meV per atom in nine of ten, but about one magnetic run in fifty ended in another state."}, "notes": ["A learned potential took the relaxation's first steps, and DFT finished it. No distortion of lower symmetry was looked for, except any that an order of spins or orbitals brings, so the crystal may be unstable against one.", "The values with spin–orbit coupling rest on a further run, with no atom moved. All the others leave it out.", "The hull is built from a list of measured and predicted phases of these elements, in the same method. Most of those were relaxed by a learned potential and then loosely by DFT, which in a few left the potential's cell as it was.", "In our tests the cohesive energies of 22 transition metals missed by 0.4 eV per atom on average, and a compound carries its elements' errors in proportion.", "The states at the Fermi level are averaged over about 0.1 eV.", "A label such as Rh1 counts that element's sites, in the structure's order.", "The formation energy is relative to fcc Rh, grey Sn and rhombohedral Sb.", "Our list of phases has no other structure of this formula, so none was compared.", "r²SCAN puts grey tin, the reference for Sn, about 0.1 eV per atom too far below white tin, the metal (against the real difference in Mehl et al., arXiv:2010.07168). So a metal's formation energy can be about 0.1 eV too high for each Sn atom, as our fit to measured intermetallics also finds, with a wide scatter. That changes its energy above the hull only where elemental Sn is a competing phase."], "structure": {"cell": {"a": 3.878, "b": 6.554, "c": 5.837}, "sites": [["Rh", "2a", 0, 0.0453, 0], ["Rh", "2b", 0.5, 0.4545, 0.0117], ["Sn", "2a", 0, 0.3392, 0.3052], ["Sb", "2b", 0.5, 0.1669, 0.703]], "relaxed_in": "r²SCAN", "before_relaxation": {"source": "a calculated one from the Open Quantum Materials Database", "space_group": "Pmc2_1", "cell": {"a": 3.857, "b": 6.588, "c": 5.916}, "sites": [["Rh", "2a", 0, 0.0478, 0], ["Rh", "2b", 0.5, 0.4509, 0.0128], ["Sn", "2a", 0, 0.3391, 0.3081], ["Sb", "2b", 0.5, 0.1666, 0.7023]]}}, "values": {"formation_energy_eV_per_atom": -0.556, "energy_above_hull_meV_per_atom": 0, "cohesive_energy_eV_per_atom": 4.73, "band_gap_eV": 0.0, "states_at_fermi_level_per_eV_per_atom": 0.17, "unenhanced_sommerfeld_coefficient_mJ_per_K2_per_mol_of_atoms": 0.41, "density_g_per_cm3": 9.99, "volume_Å3_per_atom": 18.55, "magnetic_order": "none", "formation_energy_with_spin_orbit_eV_per_atom": -0.55, "band_gap_with_spin_orbit_eV": 0.0, "states_at_fermi_level_with_spin_orbit_per_eV_per_atom": 0.18, "dimensions_of_bonding": 3, "is_polar": true, "nearest_neighbours_Å": {"Rh–Sb": 2.61, "Rh–Sn": 2.62}, "neighbours": {"Rh1": "2 Sn at 2.62 and 2.77 Å, 4 Sb (2 at 2.66 and 2 at 2.72 Å) and 4 Rh (2 at 2.98 and 2 at 3.31 Å)", "Rh2": "2 Sb at 2.61 and 2.72 Å, 4 Sn (2 at 2.65 and 2 at 2.70 Å) and 4 Rh (2 at 2.98 and 2 at 3.31 Å)", "Sn": "6 Rh at 2.62 to 2.77 Å and 2 Sb at 3.23 Å", "Sb": "6 Rh (1 at 2.61, 2 at 2.66 and 3 at 2.72 Å) and 2 Sn at 3.23 Å"}, "shortest_distances_of_other_pairs_Å": {"Sn–Sn": 3.6, "Sb–Sb": 3.65}, "lowest_mixture_of_other_formulas": [{"formula": "Rh4SnSb3", "space_group": "Pm", "share_of_atoms": 0.5, "formation_energy_eV_per_atom": -0.549, "structure_is_from": "OQMD"}, {"formula": "Rh4Sn3Sb", "space_group": "Pm", "share_of_atoms": 0.5, "formation_energy_eV_per_atom": -0.521, "structure_is_from": "OQMD"}], "energy_above_that_mixture_meV_per_atom": -21}, "notes_on_the_results": {"notes": ["The relaxed crystal is itself among the listed phases, one from OQMD.", "No lower state came from starting with parallel spins."]}, "run_times": {"relaxation_and_ground_state": ["The learned potential PET-MAD, first guess at the structure, which DFT may not use (8 atoms): 11 s on 4 vCPUs (AMD EPYC).", "r²SCAN single point, 5 runs (8 atoms): from 18 s (60 k-points, spin-polarised) to 42 s (600 k-points) on 4 vCPUs, summing to 2.3 min.", "r²SCAN relaxation (8 atoms, 240 k-points, 6 steps): 17 s on 16 vCPUs (AMD EPYC).", "r²SCAN single point with band energies (8 atoms, 300 k-points, bands at 256 k-points): 15 s on 16 vCPUs (AMD EPYC).", "r²SCAN single point with density of states (8 atoms, 128 k-points, 1,024-point k-mesh for the density of states): 43 s on 4 vCPUs (AMD EPYC).", "r²SCAN+SOC single point with density of states (8 atoms, 128 k-points, 1,024-point k-mesh for the density of states): 43 s on 16 vCPUs (AMD EPYC).", "Together these used 33 vCPU-minutes."]}}